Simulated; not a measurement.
{"material": "VPd₃ on SiGe(110)", "family": "metallic compounds on silicon and germanium", "design": {"semiconductor": "SiGe", "face": "(110)", "contact": "VPd3"}, "name": "VPd₃ on SiGe(110)", "semiconductor": "SiGe", "semiconductor_face": "(110)", "contact": "VPd3", "contact_structure": "relaxed from COD 2311010", "contact_space_group": "I4/mmm", "spin": "none, so any magnetic order is left out", "terminating_element": null, "segregated_element": null, "method": "Periodic cells of alternating semiconductor and contact, each with two interfaces and its own orientation of the contact, which takes the strain. The learned potential PET-MAD chose each cell's endings and arrangement. Our DFT code then relaxed all but the semiconductor's middle in r²SCAN (PAW, 480 eV). A barrier joins r²SCAN's Fermi level to the bulk's HSE06 band edges through the electrostatic potential in that middle, with spin–orbit coupling in the valence edge. It and the interface energy are means of the cell's two interfaces. The interface energy is against the bulk semiconductor and the strained contact, whose strain energy is the learned potential's, at the chemical potentials given, which are in the middle of any range that is left free, and against the pure element for any added atoms. That with no reservoir has each cell at the potentials that favour it least, of those that the two crystals allow. A relaxation has settled once its forces are under 0.12 eV/Å and the next step promises under 0.03 eV, or once they are under 0.35 eV/Å and two steps have gained under 0.03 eV.", "check_against_measurements": {"summary": "This method failed its comparison with measurements on such contacts. Against published barriers of 12 compound contacts on Si and Ge, half of them sputtered nitrides and most with one reading, it was 0.30 eV off (root mean square). The difference between two contacts was 0.36 eV off, which is worse than the 0.26 eV of predicting none, and had the right sign in only 7 of 18 pairs that differ by 0.2 eV or more. Three of the nitrides, including the worst miss, had an amorphous layer at the interface, which the calculation lacks, but it fails without them too. SiGe and interface energies are unchecked. So these values are this method's, and aren't known to be a real contact's.", "properties": {}}, "notes": ["every interface is clean and at 0 K; the search lets the outer 3 to 4 Å of each crystal mix, which for a reactive metal can take up most or all of the contact, as that may be only 11 Å thick", "the search is short and can miss the lowest arrangement, and the barriers have no image lowering or band bending", "the k-mesh is shifted to leave out the zone's centre, so states at a band's very edge aren't sampled; a negative barrier means that the Fermi level lies in the band, and its size is rough", "VASP supplied the band edges' small steps from the k-mesh to the true extrema, and the spin–orbit shift", "SiGe is an ordered crystal, which stands for the alloy with equal parts"], "caution": "Some of these results are doubtful; see the notes after them.", "electron_barrier_eV": 0.8, "hole_barrier_eV": 0.23, "hse06_band_gap_eV": 1.03, "interface_energy_J_per_m2": -0.48, "interface_energy_with_no_reservoir_J_per_m2": -0.24, "values_are": "means over the cells", "cells_without_a_result": 0, "barrier_standard_error_eV": 0.08, "barrier_standard_error_is": "from the 0.14 eV by which such a contact's cells usually scatter", "chemical_potentials_against_the_elements_eV": {"Si": 0.01, "Ge": 0.01, "V": -0.51, "Pd": -0.16}, "cells": [{"contact_face": "(110)", "contact_strains_percent": [2.1, 1.2], "area_angstrom2": 43.5, "formula": "Ge24Pd37Si26V10", "electron_barrier_eV": 0.91, "hole_barrier_eV": 0.12, "interface_energy_J_per_m2": -0.57, "rough_electron_barriers_at_the_semiconductors_upper_and_lower_faces_from_the_field_in_its_middle_eV": [0.79, 1.03], "depth_of_the_deepest_atom_whose_bonding_differs_from_the_bulks_angstrom": 4.0, "k_mesh": [6, 4, 1], "largest_force_eV_per_angstrom": 0.084, "relaxation_settled": true, "thickest_mixed_layer_angstrom": 3.6, "contact_atoms": 47, "contact_atoms_over_3.6_angstrom_from_the_semiconductors": 20, "structure_from_the_learned_potential": {"lattice_angstrom": [[0.0, 5.545, 0.0], [-7.841, 0.0, 0.0], [-2.345, -1.968, 39.072]], "species": ["Pd", "Pd", "Pd", "Pd", "V", "Pd", "Pd", "V", "Si", "Si", "Ge", "Pd", "Pd", "Si", "Ge", "Pd", "Ge", "Pd", "Pd", "Si", "Ge", "Si", "Si", "Ge", "Ge", "Si", "Si", "Ge", "Ge", "Si", "Si", "Ge", "Ge", "Si", "Si", "Ge", "Ge", "Si", "Si", "Ge", "Ge", "Si", "Si", "Ge", "Ge", "Si", "Si", "Ge", "Ge", "Si", "Si", "Ge", "Ge", "Ge", "Ge", "Si", "Pd", "Si", "Pd", "Ge", "Si", "Si", "Ge", "Pd", "Pd", "Pd", "Pd", "Si", "Si", "Pd", "Pd", "V", "V", "Pd", "Pd", "Pd", "Pd", "V", "V", "Pd", "Pd", "Pd", "Pd", "Pd", "Pd", "V", "V", "Pd", "Pd", "Pd", "Pd", "Pd", "Pd", "V", "V", "Pd", "Pd"], "cartesian_positions_angstrom": [[-5.902, 3.472, -15.862], [-1.829, 0.696, -15.817], [-5.942, 0.704, -15.823], [-1.855, 3.442, -15.689], [-3.987, 2.136, -14.487], [-3.854, 4.882, -14.474], [-7.768, 2.153, -14.119], [-7.942, 4.858, -13.993], [-1.969, 0.878, -13.503], [-5.831, 3.581, -13.538], [-5.854, 0.72, -13.343], [-2.173, 3.241, -12.779], [-3.774, 6.043, -11.909], [-1.062, 5.112, -11.646], [-7.888, 2.694, -11.527], [-6.321, 4.696, -11.34], [-4.272, 3.106, -11.58], [-1.816, 1.379, -10.057], [-5.886, 1.725, -10.048], [-7.663, 0.213, -9.56], [-4.01, 0.276, -9.477], [-1.942, 2.699, -8.047], [-5.895, 2.749, -7.922], [-0.013, 4.154, -7.782], [-3.908, 4.094, -7.744], [-3.903, 0.019, -5.861], [-0.016, 0.016, -5.86], [-5.882, 1.394, -5.907], [-1.953, 1.437, -5.94], [-1.96, 2.772, -3.921], [-5.881, 2.772, -3.921], [-3.921, 4.158, -3.921], [0.0, 4.158, -3.921], [0.0, 0.0, -1.96], [-3.921, 0.0, -1.96], [-1.96, 1.386, -1.96], [-5.881, 1.386, -1.96], [-5.881, 2.772, 0.0], [-1.96, 2.772, 0.0], [0.0, 4.158, 0.0], [-3.921, 4.158, 0.0], [-3.921, 0.0, 1.96], [0.0, 0.0, 1.96], [-5.881, 1.386, 1.96], [-1.96, 1.386, 1.96], [-1.96, 2.772, 3.921], [-5.881, 2.772, 3.921], [-3.921, 4.158, 3.921], [0.0, 4.158, 3.921], [-0.002, -0.026, 5.917], [-3.934, 0.04, 5.865], [-1.944, 1.374, 5.881], [-5.906, 1.388, 5.886], [-3.884, 4.158, 7.763], [-7.832, 4.158, 7.908], [-1.936, 2.761, 7.841], [-5.894, 0.724, 9.226], [-5.882, 2.738, 7.883], [-4.723, 3.276, 10.004], [-1.969, 1.582, 9.983], [-0.49, 5.135, 10.16], [-3.744, -0.076, 10.106], [-6.322, 2.014, 11.294], [-6.336, 4.993, 11.619], [-2.271, 3.72, 11.368], [-4.121, 1.32, 12.241], [-0.596, 1.545, 12.319], [-0.416, 4.174, 12.805], [-4.22, 4.311, 12.766], [-6.198, 2.986, 13.603], [-2.29, -0.057, 13.753], [-6.238, 0.302, 14.063], [-2.374, 2.721, 14.012], [-4.286, 1.486, 15.119], [-8.193, 1.498, 15.111], [-8.15, 4.257, 15.192], [-4.316, 4.266, 15.191], [-2.308, 0.114, 16.491], [-6.227, 2.826, 16.573], [-6.238, 0.106, 16.582], [-2.319, 2.889, 16.516], [-8.223, 4.26, 17.888], [-4.242, 1.485, 17.876], [-8.233, 1.487, 17.849], [-4.25, 4.261, 17.888], [-2.316, 2.873, 19.309], [-6.238, 0.1, 19.227], [-6.231, 2.868, 19.171], [-2.316, 0.102, 19.27], [-8.15, 1.484, 20.544], [-4.321, 4.259, 20.573], [-8.154, 4.253, 20.574], [-4.329, 1.481, 20.612], [-2.317, 0.124, 21.86], [-6.21, 2.86, 21.954], [-6.235, 0.093, 21.994], [-2.327, 2.857, 21.866]]}, "structure_relaxed_in_r2scan": {"lattice_angstrom": [[0.0, 5.545, 0.0], [-7.841, 0.0, 0.0], [-2.345, -1.945, 39.019]], "species": ["Pd", "Pd", "Pd", "Pd", "V", "Pd", "Pd", "V", "Si", "Si", "Ge", "Pd", "Pd", "Si", "Ge", "Pd", "Ge", "Pd", "Pd", "Si", "Ge", "Si", "Si", "Ge", "Ge", "Si", "Si", "Ge", "Ge", "Si", "Si", "Ge", "Ge", "Si", "Si", "Ge", "Ge", "Si", "Si", "Ge", "Ge", "Si", "Si", "Ge", "Ge", "Si", "Si", "Ge", "Ge", "Si", "Si", "Ge", "Ge", "Ge", "Ge", "Si", "Pd", "Si", "Pd", "Ge", "Si", "Si", "Ge", "Pd", "Pd", "Pd", "Pd", "Si", "Si", "Pd", "Pd", "V", "V", "Pd", "Pd", "Pd", "Pd", "V", "V", "Pd", "Pd", "Pd", "Pd", "Pd", "Pd", "V", "V", "Pd", "Pd", "Pd", "Pd", "Pd", "Pd", "V", "V", "Pd", "Pd"], "cartesian_positions_angstrom": [[-5.891, 3.439, -15.865], [-1.842, 0.688, -15.813], [-5.925, 0.663, -15.785], [-1.865, 3.433, -15.682], [-3.989, 2.102, -14.526], [-3.844, 4.862, -14.434], [-7.77, 2.088, -14.208], [-7.972, 4.811, -14.001], [-1.974, 0.824, -13.508], [-5.861, 3.551, -13.568], [-5.848, 0.704, -13.302], [-2.209, 3.16, -12.762], [-3.763, 6.05, -11.858], [-1.077, 5.074, -11.648], [-7.89, 2.661, -11.616], [-6.337, 4.633, -11.363], [-4.318, 3.128, -11.612], [-1.798, 1.426, -10.06], [-5.916, 1.714, -10.076], [-7.682, 0.174, -9.594], [-3.97, 0.434, -9.383], [-1.939, 2.708, -8.031], [-5.865, 2.736, -7.934], [0.006, 4.142, -7.792], [-3.905, 4.117, -7.762], [-3.902, 0.02, -5.855], [-0.004, 0.012, -5.863], [-5.875, 1.405, -5.908], [-1.95, 1.439, -5.934], [-1.96, 2.772, -3.921], [-5.881, 2.772, -3.921], [-3.921, 4.158, -3.921], [0.0, 4.158, -3.921], [0.0, 0.0, -1.96], [-3.921, 0.0, -1.96], [-1.96, 1.386, -1.96], [-5.881, 1.386, -1.96], [-5.881, 2.772, 0.0], [-1.96, 2.772, 0.0], [0.0, 4.158, 0.0], [-3.921, 4.158, 0.0], [-3.921, 0.0, 1.96], [0.0, 0.0, 1.96], [-5.881, 1.386, 1.96], [-1.96, 1.386, 1.96], [-1.96, 2.772, 3.921], [-5.881, 2.772, 3.921], [-3.921, 4.158, 3.921], [0.0, 4.158, 3.921], [-0.007, -0.02, 5.905], [-3.934, 0.044, 5.852], [-1.948, 1.39, 5.897], [-5.908, 1.396, 5.886], [-3.874, 4.184, 7.77], [-7.808, 4.192, 7.917], [-1.916, 2.786, 7.851], [-5.894, 0.738, 9.244], [-5.865, 2.749, 7.879], [-4.726, 3.271, 10.013], [-1.986, 1.595, 9.993], [-0.55, 5.12, 10.181], [-3.72, -0.085, 10.036], [-6.302, 1.981, 11.302], [-6.368, 4.963, 11.608], [-2.315, 3.746, 11.41], [-4.08, 1.326, 12.234], [-0.618, 1.603, 12.304], [-0.406, 4.124, 12.828], [-4.249, 4.377, 12.785], [-6.208, 2.927, 13.628], [-2.265, -0.045, 13.754], [-6.238, 0.258, 14.06], [-2.376, 2.725, 14.038], [-4.268, 1.457, 15.13], [-8.213, 1.481, 15.131], [-8.159, 4.235, 15.2], [-4.294, 4.231, 15.177], [-2.306, 0.081, 16.523], [-6.231, 2.869, 16.582], [-6.233, 0.085, 16.575], [-2.317, 2.868, 16.554], [-8.212, 4.251, 17.877], [-4.261, 1.477, 17.866], [-8.202, 1.482, 17.837], [-4.261, 4.248, 17.867], [-2.31, 2.847, 19.293], [-6.239, 0.098, 19.215], [-6.23, 2.859, 19.17], [-2.317, 0.106, 19.232], [-8.163, 1.48, 20.519], [-4.309, 4.258, 20.543], [-8.163, 4.25, 20.556], [-4.312, 1.479, 20.587], [-2.314, 0.117, 21.831], [-6.2, 2.876, 21.876], [-6.232, 0.087, 21.939], [-2.33, 2.863, 21.839]]}}, {"contact_face": "(001)", "contact_strains_percent": [2.1, -3.7], "area_angstrom2": 87.0, "formula": "Ge52Pd70Si51V18", "electron_barrier_eV": 0.72, "hole_barrier_eV": 0.31, "interface_energy_J_per_m2": -0.4, "depth_of_the_deepest_atom_whose_bonding_differs_from_the_bulks_angstrom": 4.0, "k_mesh": [4, 2, 1], "largest_force_eV_per_angstrom": 0.031, "relaxation_settled": true, "thickest_mixed_layer_angstrom": 4.6, "contact_atoms": 88, "contact_atoms_over_3.6_angstrom_from_the_semiconductors": 39, "structure_from_the_learned_potential": {"lattice_angstrom": [[7.841, 0.0, 0.0], [0.0, 11.089, 0.0], [3.573, 3.255, 38.99]], "species": ["V", "V", "V", "V", "V", "V", "Pd", "Pd", "Pd", "Pd", "Pd", "Pd", "Si", "Pd", "Ge", "Pd", "Si", "Si", "Pd", "Pd", "Ge", "Pd", "Pd", "Pd", "Pd", "Ge", "Ge", "Pd", "Pd", "Pd", "Pd", "Pd", "Pd", "Si", "Si", "Ge", "Si", "Ge", "Si", "Ge", "Ge", "Si", "Ge", "Ge", "Ge", "Si", "Ge", "Si", "Si", "Si", "Si", "Si", "Si", "Ge", "Ge", "Ge", "Ge", "Si", "Si", "Si", "Si", "Ge", "Ge", "Ge", "Ge", "Si", "Si", "Si", "Si", "Ge", "Ge", "Ge", "Ge", "Si", "Si", "Si", "Si", "Ge", "Ge", "Ge", "Ge", "Si", "Si", "Si", "Si", "Ge", "Ge", "Ge", "Ge", "Si", "Si", "Si", "Si", "Ge", "Ge", "Ge", "Ge", "Si", "Si", "Si", "Si", "Ge", "Ge", "Ge", "Ge", "Ge", "Ge", "Si", "Ge", "Ge", "Si", "Si", "Si", "Si", "Pd", "Si", "Si", "Ge", "Ge", "Ge", "Si", "Pd", "Ge", "Ge", "Pd", "Pd", "Pd", "Ge", "Ge", "Si", "Si", "Pd", "Ge", "Pd", "Pd", "Pd", "Pd", "Pd", "Pd", "Pd", "Si", "Pd", "Si", "Pd", "Pd", "Pd", "Pd", "Pd", "Pd", "V", "V", "V", "V", "V", "V", "Pd", "Pd", "Pd", "Pd", "Pd", "Pd", "Pd", "Pd", "Pd", "Pd", "Pd", "Pd", "Pd", "Pd", "Pd", "Pd", "Pd", "Pd", "V", "V", "V", "V", "V", "V", "Pd", "Pd", "Pd", "Pd", "Pd", "Pd", "Pd", "Pd", "Pd", "Pd", "Pd", "Pd"], "cartesian_positions_angstrom": [[3.956, 7.657, -15.59], [0.086, 7.669, -15.586], [0.065, 0.224, -15.553], [4.056, 3.996, -15.568], [3.968, 0.262, -15.525], [7.832, 3.982, -15.543], [2.025, 2.127, -15.463], [5.919, 2.116, -15.425], [5.955, 5.907, -15.379], [2.013, 5.846, -15.35], [5.921, 9.476, -15.295], [2.036, 9.602, -15.108], [1.988, 3.957, -13.796], [0.092, 2.043, -13.641], [5.912, 0.286, -13.566], [3.907, 2.229, -13.599], [5.94, 7.446, -13.524], [2.07, 7.662, -13.479], [3.926, 5.941, -13.453], [6.009, 4.037, -13.456], [2.05, 0.399, -13.367], [0.177, 6.058, -13.378], [7.758, 9.044, -13.365], [4.134, 9.072, -13.301], [1.945, 9.571, -11.608], [7.554, 3.338, -11.524], [4.621, 3.26, -11.451], [6.002, 5.96, -11.409], [2.03, 4.661, -11.412], [5.948, 10.207, -11.333], [3.69, 0.79, -11.199], [3.536, 7.349, -11.064], [0.344, 0.801, -11.126], [3.868, 9.711, -10.218], [0.09, 9.708, -10.12], [2.05, 2.3, -10.223], [4.032, 5.215, -10.12], [5.915, 7.933, -10.049], [0.065, 5.414, -10.095], [5.969, 1.505, -10.068], [1.435, 7.465, -9.858], [5.923, 2.732, -7.936], [7.824, 4.233, -7.93], [4.008, 4.206, -7.899], [3.867, 9.608, -7.786], [1.986, 2.915, -7.893], [0.008, 9.676, -7.692], [5.879, 8.335, -7.68], [1.91, 8.257, -7.637], [0.004, 0.08, -5.865], [-0.012, 5.499, -5.893], [3.904, 0.032, -5.922], [3.951, 5.505, -5.89], [5.891, 6.874, -5.825], [5.874, 1.42, -5.913], [1.967, 6.823, -5.791], [1.968, 1.452, -5.944], [1.96, 2.772, -3.921], [1.96, 8.317, -3.921], [5.881, 2.772, -3.921], [5.881, 8.317, -3.921], [0.0, 9.703, -3.921], [0.0, 4.158, -3.921], [3.921, 9.703, -3.921], [3.921, 4.158, -3.921], [3.921, 5.545, -1.96], [3.921, 0.0, -1.96], [0.0, 5.545, -1.96], [0.0, 0.0, -1.96], [1.96, 1.386, -1.96], [1.96, 6.931, -1.96], [5.881, 1.386, -1.96], [5.881, 6.931, -1.96], [5.881, 8.317, 0.0], [5.881, 2.772, 0.0], [1.96, 8.317, 0.0], [1.96, 2.772, 0.0], [3.921, 4.158, 0.0], [3.921, 9.703, 0.0], [0.0, 4.158, 0.0], [0.0, 9.703, 0.0], [0.0, 0.0, 1.96], [0.0, 5.545, 1.96], [3.921, 0.0, 1.96], [3.921, 5.545, 1.96], [5.881, 6.931, 1.96], [5.881, 1.386, 1.96], [1.96, 6.931, 1.96], [1.96, 1.386, 1.96], [1.96, 2.772, 3.921], [1.96, 8.317, 3.921], [5.881, 2.772, 3.921], [5.881, 8.317, 3.921], [0.0, 9.703, 3.921], [0.0, 4.158, 3.921], [3.921, 9.703, 3.921], [3.921, 4.158, 3.921], [3.914, 5.554, 5.844], [3.939, -0.026, 5.904], [-0.012, 5.534, 5.89], [-0.015, 0.056, 5.852], [2.002, 1.426, 5.953], [1.942, 6.912, 5.854], [5.862, 1.429, 5.915], [5.873, 6.916, 5.872], [7.722, 9.741, 7.768], [3.934, 9.58, 7.802], [1.885, 8.331, 7.785], [0.036, 4.202, 7.893], [3.995, 4.328, 7.893], [5.88, 2.866, 7.873], [2.031, 2.895, 7.926], [5.73, 7.939, 8.051], [4.617, 6.175, 9.427], [7.773, 7.886, 9.426], [3.859, 11.055, 9.648], [7.753, 11.165, 9.693], [5.765, 1.407, 9.758], [1.932, 1.382, 9.783], [2.342, 7.039, 9.837], [0.06, 5.478, 9.954], [5.841, 5.156, 11.215], [6.59, 7.584, 11.544], [3.788, 9.884, 11.729], [1.61, 8.554, 11.72], [4.16, 7.253, 11.726], [1.779, 5.669, 11.824], [7.811, 3.771, 11.898], [7.676, 10.51, 11.993], [5.583, 1.759, 12.153], [1.85, 1.792, 12.173], [5.532, 10.782, 13.369], [3.777, 5.119, 13.416], [1.867, 10.817, 13.44], [7.628, 1.574, 13.48], [5.737, 3.608, 13.602], [7.478, 5.833, 13.641], [3.713, 1.746, 13.659], [7.488, 8.681, 13.707], [1.74, 3.637, 13.718], [1.664, 7.252, 13.859], [3.599, 8.77, 13.937], [5.5, 7.292, 14.036], [5.682, 1.62, 15.524], [1.688, 5.534, 15.584], [5.496, 5.451, 15.57], [1.677, 1.615, 15.531], [1.576, 9.066, 15.649], [5.642, 9.128, 15.66], [7.565, 10.905, 15.699], [7.549, 3.54, 15.695], [3.64, 10.916, 15.719], [3.657, 3.5, 15.754], [3.587, 7.174, 15.936], [7.546, 7.22, 15.97], [7.569, 1.692, 17.533], [7.548, 9.099, 17.686], [7.542, 5.34, 17.624], [3.639, 1.682, 17.55], [3.629, 9.086, 17.621], [3.629, 5.345, 17.675], [1.676, 3.525, 17.582], [1.676, 10.938, 17.647], [1.664, 7.222, 17.749], [5.595, 3.513, 17.604], [5.596, 10.951, 17.661], [5.588, 7.221, 17.718], [7.556, 3.48, 19.602], [7.549, 10.991, 19.608], [7.541, 7.2, 19.626], [3.629, 3.477, 19.61], [3.638, 10.952, 19.598], [3.636, 7.228, 19.63], [5.587, 5.346, 19.634], [5.596, 1.686, 19.596], [5.582, 9.1, 19.632], [1.669, 5.332, 19.625], [1.668, 1.691, 19.595], [1.676, 9.104, 19.624], [5.59, 3.486, 21.58], [5.594, 10.955, 21.593], [5.594, 7.242, 21.551], [1.673, 3.493, 21.58], [1.673, 10.944, 21.547], [1.668, 7.236, 21.548], [7.553, 5.35, 21.596], [7.546, 1.681, 21.657], [7.549, 9.093, 21.57], [3.626, 5.357, 21.602], [3.636, 1.667, 21.635], [3.634, 9.088, 21.592]]}, "structure_relaxed_in_r2scan": {"lattice_angstrom": [[7.841, 0.0, 0.0], [0.0, 11.089, 0.0], [3.579, 3.231, 38.943]], "species": ["V", "V", "V", "V", "V", "V", "Pd", "Pd", "Pd", "Pd", "Pd", "Pd", "Si", "Pd", "Ge", "Pd", "Si", "Si", "Pd", "Pd", "Ge", "Pd", "Pd", "Pd", "Pd", "Ge", "Ge", "Pd", "Pd", "Pd", "Pd", "Pd", "Pd", "Si", "Si", "Ge", "Si", "Ge", "Si", "Ge", "Ge", "Si", "Ge", "Ge", "Ge", "Si", "Ge", "Si", "Si", "Si", "Si", "Si", "Si", "Ge", "Ge", "Ge", "Ge", "Si", "Si", "Si", "Si", "Ge", "Ge", "Ge", "Ge", "Si", "Si", "Si", "Si", "Ge", "Ge", "Ge", "Ge", "Si", "Si", "Si", "Si", "Ge", "Ge", "Ge", "Ge", "Si", "Si", "Si", "Si", "Ge", "Ge", "Ge", "Ge", "Si", "Si", "Si", "Si", "Ge", "Ge", "Ge", "Ge", "Si", "Si", "Si", "Si", "Ge", "Ge", "Ge", "Ge", "Ge", "Ge", "Si", "Ge", "Ge", "Si", "Si", "Si", "Si", "Pd", "Si", "Si", "Ge", "Ge", "Ge", "Si", "Pd", "Ge", "Ge", "Pd", "Pd", "Pd", "Ge", "Ge", "Si", "Si", "Pd", "Ge", "Pd", "Pd", "Pd", "Pd", "Pd", "Pd", "Pd", "Si", "Pd", "Si", "Pd", "Pd", "Pd", "Pd", "Pd", "Pd", "V", "V", "V", "V", "V", "V", "Pd", "Pd", "Pd", "Pd", "Pd", "Pd", "Pd", "Pd", "Pd", "Pd", "Pd", "Pd", "Pd", "Pd", "Pd", "Pd", "Pd", "Pd", "V", "V", "V", "V", "V", "V", "Pd", "Pd", "Pd", "Pd", "Pd", "Pd", "Pd", "Pd", "Pd", "Pd", "Pd", "Pd"], "cartesian_positions_angstrom": [[3.926, 7.678, -15.526], [0.098, 7.698, -15.541], [0.084, 0.256, -15.488], [4.067, 4.029, -15.53], [3.94, 0.281, -15.457], [7.823, 4.017, -15.508], [2.03, 2.203, -15.433], [5.935, 2.119, -15.419], [5.94, 5.928, -15.359], [1.997, 5.769, -15.307], [5.904, 9.488, -15.263], [2.006, 9.57, -15.08], [2.041, 3.934, -13.675], [0.108, 2.157, -13.624], [5.954, 0.312, -13.601], [3.937, 2.26, -13.605], [5.891, 7.502, -13.529], [2.039, 7.658, -13.465], [3.914, 5.944, -13.444], [5.998, 4.067, -13.443], [2.015, 0.395, -13.385], [0.121, 6.091, -13.397], [7.723, 9.057, -13.317], [4.098, 9.135, -13.27], [1.894, 9.451, -11.513], [7.555, 3.293, -11.442], [4.691, 3.1, -11.388], [5.981, 6.013, -11.435], [1.933, 4.936, -11.413], [5.936, 10.316, -11.306], [3.565, 0.735, -11.3], [3.598, 7.364, -11.064], [0.465, 0.796, -11.189], [3.875, 9.74, -10.222], [0.06, 9.797, -10.088], [2.103, 2.486, -10.32], [4.032, 5.136, -10.217], [5.957, 7.974, -10.03], [-0.052, 5.402, -10.054], [6.044, 1.454, -10.034], [1.452, 7.373, -9.86], [5.912, 2.71, -7.912], [7.805, 4.229, -7.903], [4.02, 4.243, -7.933], [3.853, 9.601, -7.798], [2.0, 2.938, -7.922], [0.013, 9.665, -7.679], [5.879, 8.324, -7.661], [1.906, 8.209, -7.644], [0.019, 0.083, -5.859], [-0.018, 5.505, -5.873], [3.895, 0.023, -5.92], [3.955, 5.501, -5.887], [5.883, 6.868, -5.81], [5.869, 1.401, -5.901], [1.966, 6.811, -5.78], [1.974, 1.467, -5.961], [1.96, 2.772, -3.921], [1.96, 8.317, -3.921], [5.881, 2.772, -3.921], [5.881, 8.317, -3.921], [0.0, 9.703, -3.921], [0.0, 4.158, -3.921], [3.921, 9.703, -3.921], [3.921, 4.158, -3.921], [3.921, 5.545, -1.96], [3.921, 0.0, -1.96], [0.0, 5.545, -1.96], [0.0, 0.0, -1.96], [1.96, 1.386, -1.96], [1.96, 6.931, -1.96], [5.881, 1.386, -1.96], [5.881, 6.931, -1.96], [5.881, 8.317, 0.0], [5.881, 2.772, 0.0], [1.96, 8.317, 0.0], [1.96, 2.772, 0.0], [3.921, 4.158, 0.0], [3.921, 9.703, 0.0], [0.0, 4.158, 0.0], [0.0, 9.703, 0.0], [0.0, 0.0, 1.96], [0.0, 5.545, 1.96], [3.921, 0.0, 1.96], [3.921, 5.545, 1.96], [5.881, 6.931, 1.96], [5.881, 1.386, 1.96], [1.96, 6.931, 1.96], [1.96, 1.386, 1.96], [1.96, 2.772, 3.921], [1.96, 8.317, 3.921], [5.881, 2.772, 3.921], [5.881, 8.317, 3.921], [0.0, 9.703, 3.921], [0.0, 4.158, 3.921], [3.921, 9.703, 3.921], [3.921, 4.158, 3.921], [3.911, 5.555, 5.848], [3.939, -0.021, 5.901], [-0.012, 5.545, 5.88], [-0.017, 0.057, 5.842], [1.996, 1.428, 5.961], [1.942, 6.928, 5.872], [5.861, 1.433, 5.919], [5.869, 6.928, 5.88], [7.739, 9.744, 7.758], [3.96, 9.584, 7.803], [1.903, 8.352, 7.801], [0.026, 4.233, 7.899], [3.98, 4.339, 7.905], [5.877, 2.886, 7.863], [2.019, 2.908, 7.932], [5.727, 7.938, 8.056], [4.636, 6.179, 9.43], [7.75, 7.924, 9.428], [3.88, 11.054, 9.647], [7.749, 11.172, 9.676], [5.775, 1.426, 9.747], [1.932, 1.373, 9.781], [2.334, 6.97, 9.812], [0.044, 5.518, 9.952], [5.886, 5.167, 11.232], [6.525, 7.683, 11.525], [3.887, 9.778, 11.654], [1.661, 8.564, 11.736], [4.145, 7.186, 11.756], [1.732, 5.681, 11.842], [7.834, 3.794, 11.887], [7.706, 10.454, 11.956], [5.608, 1.732, 12.149], [1.842, 1.754, 12.172], [5.545, 10.767, 13.365], [3.808, 5.095, 13.367], [1.848, 10.819, 13.493], [7.637, 1.568, 13.482], [5.725, 3.568, 13.593], [7.458, 5.827, 13.641], [3.728, 1.694, 13.638], [7.497, 8.67, 13.692], [1.79, 3.588, 13.698], [1.656, 7.249, 13.858], [3.605, 8.773, 13.923], [5.514, 7.294, 14.068], [5.675, 1.591, 15.519], [1.673, 5.495, 15.548], [5.513, 5.401, 15.558], [1.698, 1.599, 15.536], [1.578, 9.079, 15.638], [5.65, 9.151, 15.657], [7.584, 10.899, 15.711], [7.557, 3.53, 15.672], [3.65, 10.906, 15.71], [3.654, 3.495, 15.743], [3.594, 7.186, 15.909], [7.546, 7.219, 15.964], [7.579, 1.685, 17.509], [7.549, 9.106, 17.672], [7.547, 5.323, 17.609], [3.643, 1.681, 17.519], [3.634, 9.085, 17.603], [3.631, 5.332, 17.638], [1.677, 3.522, 17.57], [1.679, 10.925, 17.64], [1.665, 7.216, 17.703], [5.607, 3.499, 17.594], [5.604, 10.951, 17.655], [5.594, 7.213, 17.692], [7.563, 3.461, 19.595], [7.553, 11.006, 19.602], [7.564, 7.194, 19.604], [3.637, 3.471, 19.593], [3.646, 10.96, 19.586], [3.624, 7.217, 19.604], [5.599, 5.337, 19.615], [5.598, 1.682, 19.604], [5.594, 9.094, 19.62], [1.67, 5.326, 19.61], [1.679, 1.688, 19.592], [1.68, 9.094, 19.621], [5.594, 3.502, 21.577], [5.595, 10.929, 21.59], [5.598, 7.235, 21.499], [1.678, 3.477, 21.562], [1.676, 10.951, 21.537], [1.677, 7.232, 21.567], [7.566, 5.346, 21.583], [7.528, 1.68, 21.669], [7.558, 9.09, 21.561], [3.628, 5.355, 21.589], [3.656, 1.668, 21.633], [3.63, 9.084, 21.578]]}}, {"contact_face": "(001)", "contact_strains_percent": [2.1, -3.7], "area_angstrom2": 87.0, "formula": "Ge57Pd68Si57V18", "electron_barrier_eV": 0.78, "hole_barrier_eV": 0.26, "interface_energy_J_per_m2": -0.47, "rough_electron_barriers_at_the_semiconductors_upper_and_lower_faces_from_the_field_in_its_middle_eV": [0.69, 0.87], "k_mesh": [6, 2, 1], "largest_force_eV_per_angstrom": 0.084, "relaxation_settled": true, "thickest_mixed_layer_angstrom": 3.7, "contact_atoms": 86, "contact_atoms_over_3.6_angstrom_from_the_semiconductors": 33, "structure_from_the_learned_potential": {"lattice_angstrom": [[0.0, 5.545, 0.0], [-15.682, 0.0, 0.0], [-6.431, -1.914, 41.427]], "species": ["V", "V", "V", "V", "V", "V", "Pd", "Pd", "Pd", "Pd", "Pd", "Pd", "Si", "Si", "Pd", "Si", "Ge", "Pd", "Ge", "Pd", "Pd", "Pd", "Pd", "Pd", "Pd", "Pd", "Pd", "Si", "Si", "Ge", "Pd", "Ge", "Pd", "Pd", "Pd", "Si", "Ge", "Si", "Ge", "Ge", "Si", "Ge", "Si", "Ge", "Si", "Ge", "Si", "Si", "Ge", "Ge", "Si", "Ge", "Si", "Si", "Ge", "Ge", "Ge", "Si", "Si", "Si", "Si", "Si", "Ge", "Ge", "Ge", "Ge", "Si", "Si", "Si", "Si", "Ge", "Ge", "Ge", "Ge", "Si", "Si", "Si", "Si", "Ge", "Ge", "Ge", "Ge", "Si", "Si", "Si", "Si", "Ge", "Ge", "Ge", "Ge", "Si", "Si", "Si", "Si", "Ge", "Ge", "Ge", "Ge", "Si", "Si", "Si", "Si", "Ge", "Ge", "Ge", "Ge", "Si", "Si", "Si", "Si", "Ge", "Ge", "Ge", "Ge", "Si", "Ge", "Ge", "Si", "Ge", "Ge", "Si", "Si", "Ge", "Ge", "Si", "Si", "Si", "Ge", "Ge", "Si", "Ge", "Ge", "Ge", "Ge", "Pd", "Pd", "Si", "Pd", "Pd", "Pd", "Pd", "Pd", "Pd", "Pd", "Pd", "Pd", "Pd", "Si", "Ge", "Si", "Si", "Si", "Pd", "Pd", "Pd", "Pd", "Pd", "Pd", "V", "V", "V", "V", "V", "V", "Pd", "Pd", "Pd", "Pd", "Pd", "Pd", "Pd", "Pd", "Pd", "Pd", "Pd", "Pd", "V", "Pd", "V", "Pd", "V", "Pd", "V", "Pd", "V", "Pd", "V", "Pd", "Pd", "Pd", "Pd", "Pd", "Pd", "Pd", "Pd", "Pd", "Pd", "Pd", "Pd", "Pd"], "cartesian_positions_angstrom": [[-2.875, 5.327, -17.866], [-10.637, 2.373, -17.705], [-8.029, 5.211, -17.751], [-5.451, 2.436, -17.816], [-13.284, 5.462, -17.676], [-0.235, 2.555, -17.652], [-5.557, 5.128, -17.598], [-0.356, 5.399, -17.549], [-10.589, 5.262, -17.57], [-13.206, 2.792, -17.278], [-2.83, 2.623, -17.465], [-7.997, 2.438, -17.668], [-4.296, 3.852, -15.909], [-11.673, 4.112, -15.802], [-4.082, 0.874, -15.77], [-1.578, 1.385, -15.76], [-14.915, 3.982, -15.739], [-11.798, 1.098, -15.603], [-6.687, 1.838, -15.618], [-14.576, 0.966, -15.614], [-1.929, 4.436, -15.492], [-9.008, 0.887, -15.548], [-9.307, 3.667, -15.693], [-6.639, 4.873, -15.02], [-5.066, 2.695, -13.858], [-0.356, 2.6, -13.873], [-13.126, 3.178, -14.209], [-4.928, 0.283, -13.549], [-8.802, 4.839, -13.654], [-0.185, 5.551, -13.52], [-2.552, 0.883, -13.482], [-10.77, 0.746, -13.324], [-7.948, 2.601, -13.32], [-13.274, 0.394, -13.193], [-7.005, 5.294, -12.205], [-13.764, 2.554, -11.92], [-11.811, 4.106, -11.875], [-9.921, 2.555, -11.993], [-2.007, 2.698, -11.851], [-3.849, 4.385, -11.858], [0.061, 4.015, -11.665], [-6.15, 2.998, -11.632], [-7.804, 5.576, -9.959], [-13.712, 1.3, -9.84], [-11.748, 5.467, -9.856], [-9.803, 1.374, -9.878], [-0.011, 5.479, -9.806], [-3.95, 5.609, -9.777], [-1.953, 1.366, -9.769], [-5.912, 1.466, -9.69], [-13.713, 2.731, -7.882], [-7.854, 4.193, -7.942], [-9.79, 2.75, -7.897], [-1.955, 2.777, -7.833], [-11.753, 4.127, -7.862], [-3.913, 4.185, -7.831], [-15.664, 4.133, -7.824], [-5.887, 2.838, -7.768], [-11.754, -0.016, -5.899], [-7.857, -0.012, -5.92], [-3.917, 0.016, -5.871], [0.01, -0.002, -5.879], [-13.709, 1.379, -5.889], [-9.798, 1.394, -5.901], [-5.894, 1.383, -5.866], [-1.951, 1.389, -5.875], [-9.802, 2.772, -3.921], [-5.881, 2.772, -3.921], [-1.96, 2.772, -3.921], [-13.722, 2.772, -3.921], [-11.762, 4.158, -3.921], [-7.841, 4.158, -3.921], [-3.921, 4.158, -3.921], [0.0, 4.158, -3.921], [-7.841, 0.0, -1.96], [-3.921, 0.0, -1.96], [0.0, 0.0, -1.96], [-11.762, 0.0, -1.96], [-9.802, 1.386, -1.96], [-5.881, 1.386, -1.96], [-1.96, 1.386, -1.96], [-13.722, 1.386, -1.96], [-5.881, 2.772, 0.0], [-1.96, 2.772, 0.0], [-13.722, 2.772, 0.0], [-9.802, 2.772, 0.0], [-7.841, 4.158, 0.0], [-3.921, 4.158, 0.0], [0.0, 4.158, 0.0], [-11.762, 4.158, 0.0], [-3.921, 0.0, 1.96], [0.0, 0.0, 1.96], [-11.762, 0.0, 1.96], [-7.841, 0.0, 1.96], [-5.881, 1.386, 1.96], [-1.96, 1.386, 1.96], [-13.722, 1.386, 1.96], [-9.802, 1.386, 1.96], [-1.96, 2.772, 3.921], [-13.722, 2.772, 3.921], [-9.802, 2.772, 3.921], [-5.881, 2.772, 3.921], [-3.921, 4.158, 3.921], [0.0, 4.158, 3.921], [-11.762, 4.158, 3.921], [-7.841, 4.158, 3.921], [0.009, 0.002, 5.873], [-11.749, -0.015, 5.895], [-7.852, -0.002, 5.903], [-3.947, 0.002, 5.888], [-1.974, 1.373, 5.86], [-13.701, 1.373, 5.877], [-9.802, 1.403, 5.915], [-5.896, 1.405, 5.9], [-1.984, 2.812, 7.771], [-15.655, 4.095, 7.777], [-11.771, 4.143, 7.867], [-5.908, 2.794, 7.877], [-3.944, 4.193, 7.879], [-7.863, 4.193, 7.902], [-13.708, 2.717, 7.865], [-9.802, 2.769, 7.914], [-1.872, 1.341, 9.629], [-5.941, 1.366, 9.808], [-3.915, 0.062, 9.869], [-15.644, 5.421, 9.744], [-11.795, 5.552, 9.842], [-13.774, 1.376, 9.875], [-9.787, 1.356, 9.887], [-7.858, 5.457, 9.968], [-0.819, 2.715, 11.465], [-11.919, 4.057, 11.776], [-3.773, 4.219, 11.85], [-6.043, 2.75, 11.888], [-14.067, 2.788, 11.862], [-0.952, 5.088, 11.849], [-9.8, 2.76, 11.913], [-7.956, 4.242, 11.992], [-3.058, 1.75, 12.076], [-11.798, 1.144, 12.357], [-5.524, 4.779, 13.695], [-0.366, 1.949, 13.792], [-8.037, 2.089, 13.776], [-10.316, 4.597, 13.831], [-13.271, 4.664, 13.851], [-5.211, 1.971, 14.018], [-2.734, 4.918, 13.956], [-13.35, 2.028, 14.049], [-0.143, 4.75, 14.165], [-10.471, 1.867, 14.2], [-7.868, 4.909, 14.276], [-2.775, 1.886, 14.428], [-11.872, 3.187, 15.701], [-14.385, 0.696, 15.762], [-9.209, 0.626, 15.82], [-4.14, 0.52, 15.973], [-6.648, 3.446, 15.874], [-1.4, 0.604, 16.007], [-11.897, 0.388, 15.902], [-14.671, 3.369, 15.99], [-6.567, 0.743, 16.044], [-1.512, 3.414, 16.007], [-3.919, 3.455, 16.033], [-9.206, 3.375, 16.085], [-2.732, 4.739, 18.016], [-2.74, 2.029, 17.977], [-15.806, 2.008, 17.929], [-15.792, 4.742, 17.95], [-7.952, 4.811, 17.919], [-7.937, 2.024, 17.911], [-5.335, 2.047, 17.961], [-5.354, 4.795, 18.011], [-13.184, 4.697, 17.804], [-13.177, 1.931, 17.862], [-10.561, 1.946, 17.848], [-10.577, 4.706, 17.803], [-6.643, 3.407, 19.921], [-4.049, 3.394, 19.947], [-4.066, 0.671, 19.971], [-1.427, 0.615, 19.894], [-11.87, 3.324, 19.788], [-9.273, 3.391, 19.838], [-9.264, 0.621, 19.832], [-6.633, 0.667, 19.912], [-1.422, 3.335, 19.883], [-14.476, 3.331, 19.816], [-14.455, 0.57, 19.842], [-11.867, 0.534, 19.791], [-5.336, 4.864, 21.942], [-5.342, 2.064, 21.952], [-2.724, 1.984, 21.907], [-2.737, 4.784, 21.903], [-10.581, 4.751, 21.81], [-10.569, 1.967, 21.779], [-7.96, 2.022, 21.842], [-7.976, 4.818, 21.813], [-15.79, 4.709, 21.795], [-15.781, 1.953, 21.84], [-13.177, 1.912, 21.744], [-13.175, 4.675, 21.758]]}, "structure_relaxed_in_r2scan": {"lattice_angstrom": [[0.0, 5.545, 0.0], [-15.682, 0.0, 0.0], [-6.285, -1.951, 41.356]], "species": ["V", "V", "V", "V", "V", "V", "Pd", "Pd", "Pd", "Pd", "Pd", "Pd", "Si", "Si", "Pd", "Si", "Ge", "Pd", "Ge", "Pd", "Pd", "Pd", "Pd", "Pd", "Pd", "Pd", "Pd", "Si", "Si", "Ge", "Pd", "Ge", "Pd", "Pd", "Pd", "Si", "Ge", "Si", "Ge", "Ge", "Si", "Ge", "Si", "Ge", "Si", "Ge", "Si", "Si", "Ge", "Ge", "Si", "Ge", "Si", "Si", "Ge", "Ge", "Ge", "Si", "Si", "Si", "Si", "Si", "Ge", "Ge", "Ge", "Ge", "Si", "Si", "Si", "Si", "Ge", "Ge", "Ge", "Ge", "Si", "Si", "Si", "Si", "Ge", "Ge", "Ge", "Ge", "Si", "Si", "Si", "Si", "Ge", "Ge", "Ge", "Ge", "Si", "Si", "Si", "Si", "Ge", "Ge", "Ge", "Ge", "Si", "Si", "Si", "Si", "Ge", "Ge", "Ge", "Ge", "Si", "Si", "Si", "Si", "Ge", "Ge", "Ge", "Ge", "Si", "Ge", "Ge", "Si", "Ge", "Ge", "Si", "Si", "Ge", "Ge", "Si", "Si", "Si", "Ge", "Ge", "Si", "Ge", "Ge", "Ge", "Ge", "Pd", "Pd", "Si", "Pd", "Pd", "Pd", "Pd", "Pd", "Pd", "Pd", "Pd", "Pd", "Pd", "Si", "Ge", "Si", "Si", "Si", "Pd", "Pd", "Pd", "Pd", "Pd", "Pd", "V", "V", "V", "V", "V", "V", "Pd", "Pd", "Pd", "Pd", "Pd", "Pd", "Pd", "Pd", "Pd", "Pd", "Pd", "Pd", "V", "Pd", "V", "Pd", "V", "Pd", "V", "Pd", "V", "Pd", "V", "Pd", "Pd", "Pd", "Pd", "Pd", "Pd", "Pd", "Pd", "Pd", "Pd", "Pd", "Pd", "Pd"], "cartesian_positions_angstrom": [[-2.973, 5.44, -17.775], [-10.712, 2.474, -17.678], [-8.113, 5.28, -17.704], [-5.503, 2.507, -17.783], [-13.352, 5.552, -17.665], [-0.267, 2.663, -17.636], [-5.622, 5.187, -17.549], [-0.445, 5.488, -17.497], [-10.66, 5.371, -17.56], [-13.276, 2.87, -17.316], [-2.896, 2.696, -17.391], [-8.088, 2.421, -17.595], [-4.355, 3.967, -15.885], [-11.795, 4.207, -15.84], [-4.275, 1.056, -15.64], [-1.644, 1.437, -15.741], [-14.974, 4.12, -15.719], [-11.868, 1.214, -15.564], [-6.749, 1.99, -15.567], [-14.65, 1.136, -15.624], [-1.998, 4.496, -15.422], [-9.098, 0.922, -15.501], [-9.464, 3.721, -15.682], [-6.773, 4.932, -15.065], [-5.017, 3.122, -13.694], [-0.409, 2.641, -13.828], [-13.211, 3.297, -14.193], [-4.954, 0.179, -13.494], [-8.843, 4.942, -13.62], [-0.239, 5.581, -13.506], [-2.59, 0.926, -13.458], [-10.87, 0.77, -13.278], [-8.103, 2.674, -13.459], [-13.416, 0.535, -13.198], [-6.953, 4.894, -12.185], [-13.721, 2.636, -11.888], [-11.755, 4.207, -11.894], [-9.948, 2.558, -11.964], [-1.946, 2.688, -11.765], [-3.545, 4.515, -11.915], [0.088, 4.045, -11.618], [-6.324, 1.85, -11.957], [-7.771, 5.475, -9.969], [-13.678, 1.331, -9.834], [-11.71, 5.492, -9.828], [-9.732, 1.355, -9.862], [0.018, 5.503, -9.769], [-3.921, 5.516, -9.758], [-1.951, 1.346, -9.714], [-5.871, 1.35, -9.618], [-13.688, 2.745, -7.867], [-7.84, 4.151, -7.926], [-9.766, 2.722, -7.877], [-1.923, 2.764, -7.792], [-11.72, 4.119, -7.862], [-3.877, 4.148, -7.805], [-15.642, 4.132, -7.81], [-5.86, 2.823, -7.777], [-11.739, -0.021, -5.897], [-7.84, -0.018, -5.922], [-3.907, 0.011, -5.868], [0.028, -0.002, -5.87], [-13.694, 1.378, -5.888], [-9.786, 1.379, -5.889], [-5.882, 1.379, -5.868], [-1.938, 1.372, -5.854], [-9.802, 2.772, -3.921], [-5.881, 2.772, -3.921], [-1.96, 2.772, -3.921], [-13.722, 2.772, -3.921], [-11.762, 4.158, -3.921], [-7.841, 4.158, -3.921], [-3.921, 4.158, -3.921], [0.0, 4.158, -3.921], [-7.841, 0.0, -1.96], [-3.921, 0.0, -1.96], [0.0, 0.0, -1.96], [-11.762, 0.0, -1.96], [-9.802, 1.386, -1.96], [-5.881, 1.386, -1.96], [-1.96, 1.386, -1.96], [-13.722, 1.386, -1.96], [-5.881, 2.772, 0.0], [-1.96, 2.772, 0.0], [-13.722, 2.772, 0.0], [-9.802, 2.772, 0.0], [-7.841, 4.158, 0.0], [-3.921, 4.158, 0.0], [0.0, 4.158, 0.0], [-11.762, 4.158, 0.0], [-3.921, 0.0, 1.96], [0.0, 0.0, 1.96], [-11.762, 0.0, 1.96], [-7.841, 0.0, 1.96], [-5.881, 1.386, 1.96], [-1.96, 1.386, 1.96], [-13.722, 1.386, 1.96], [-9.802, 1.386, 1.96], [-1.96, 2.772, 3.921], [-13.722, 2.772, 3.921], [-9.802, 2.772, 3.921], [-5.881, 2.772, 3.921], [-3.921, 4.158, 3.921], [0.0, 4.158, 3.921], [-11.762, 4.158, 3.921], [-7.841, 4.158, 3.921], [-0.04, -0.008, 5.888], [-11.794, -0.022, 5.889], [-7.885, -0.017, 5.888], [-3.966, -0.022, 5.884], [-2.008, 1.366, 5.882], [-13.753, 1.368, 5.873], [-9.841, 1.368, 5.881], [-5.924, 1.365, 5.864], [-2.042, 2.727, 7.856], [-15.76, 4.097, 7.824], [-11.808, 4.128, 7.852], [-5.976, 2.735, 7.822], [-4.006, 4.117, 7.841], [-7.922, 4.138, 7.852], [-13.774, 2.74, 7.836], [-9.853, 2.723, 7.862], [-2.115, 1.388, 9.865], [-6.058, 1.286, 9.723], [-4.058, -0.012, 9.775], [-15.788, 5.516, 9.755], [-11.837, 5.536, 9.818], [-13.811, 1.346, 9.79], [-9.82, 1.321, 9.844], [-7.941, 5.356, 9.916], [-0.353, 3.49, 11.469], [-11.898, 4.07, 11.747], [-4.147, 4.282, 11.827], [-6.177, 2.643, 11.768], [-13.861, 2.562, 11.908], [-0.646, 5.87, 12.05], [-9.844, 2.728, 11.854], [-8.008, 4.214, 11.999], [-2.479, 2.505, 12.073], [-11.637, 1.062, 12.651], [-5.597, 5.08, 13.707], [-0.187, 2.284, 13.905], [-7.789, 1.966, 13.741], [-10.236, 4.512, 13.83], [-13.259, 4.616, 13.822], [-4.935, 2.261, 13.861], [-2.705, 4.809, 13.83], [-13.265, 2.061, 14.184], [-0.12, 4.794, 14.239], [-10.256, 2.069, 14.281], [-7.845, 4.88, 14.31], [-2.617, 1.954, 14.397], [-11.817, 3.248, 15.749], [-14.353, 0.664, 15.766], [-9.134, 0.655, 15.78], [-4.075, 0.602, 15.855], [-6.541, 3.503, 15.823], [-1.37, 0.619, 15.939], [-11.817, 0.446, 15.831], [-14.517, 3.435, 16.073], [-6.469, 0.827, 16.008], [-1.468, 3.44, 16.088], [-3.799, 3.525, 16.014], [-9.11, 3.408, 16.113], [-2.664, 4.823, 17.98], [-2.666, 2.056, 17.946], [-15.734, 2.015, 17.873], [-15.724, 4.78, 17.932], [-7.865, 4.893, 17.893], [-7.854, 2.087, 17.864], [-5.265, 2.129, 17.887], [-5.274, 4.898, 17.932], [-13.101, 4.734, 17.809], [-13.096, 1.934, 17.848], [-10.478, 1.961, 17.843], [-10.501, 4.756, 17.758], [-6.581, 3.489, 19.891], [-3.999, 3.486, 19.888], [-3.999, 0.71, 19.951], [-1.343, 0.656, 19.865], [-11.81, 3.344, 19.775], [-9.199, 3.457, 19.802], [-9.173, 0.67, 19.808], [-6.556, 0.76, 19.878], [-1.362, 3.393, 19.859], [-14.413, 3.318, 19.793], [-14.37, 0.591, 19.834], [-11.773, 0.538, 19.794], [-5.271, 4.939, 21.904], [-5.274, 2.146, 21.894], [-2.652, 2.056, 21.831], [-2.673, 4.843, 21.868], [-10.499, 4.785, 21.808], [-10.49, 2.006, 21.744], [-7.895, 2.093, 21.839], [-7.906, 4.891, 21.788], [-15.722, 4.735, 21.761], [-15.706, 1.963, 21.841], [-13.108, 1.911, 21.757], [-13.098, 4.67, 21.747]]}}], "notes_on_the_results": {"notes": ["at hole barriers under 0.13 eV the Fermi level is inside r²SCAN's own valence band, whose holes may hold the barrier up", "in all of its cells the two crystals have mixed, so the interface isn't abrupt: the barrier there is that of the mixed layer found, and not of the contact's own crystal and face, and the interface energy includes the heat of that reaction, as far as this thin cell and short search let it go", "the search could add or remove atoms at the chemical potentials given, as if from a reservoir, and the interface energy includes what that gained; had the two crystals been their only source, with pure elements left over, the same cells would give −0.24 J/m², or less if those elements reacted in turn"]}, "run_times": ["structure search with the learned potential PET-MAD, 3 runs (97 to 200 atoms): 648 to 1,018 s each on 16 vCPUs (AMD EPYC, Intel Xeon).", "r²SCAN relaxation in our DFT code, 3 runs (97 to 200 atoms): 93 to 1,367 s each on 16 vCPUs (AMD EPYC).", "r²SCAN single point in our DFT code (97 atoms): 518 s on 16 vCPUs (Intel Xeon).", "r²SCAN single point in our DFT code, 2 runs (191 to 200 atoms): 161 to 356 s each on 60 vCPUs (Intel Xeon)."]}